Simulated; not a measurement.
{"formula": "YAl2Ge2", "space_group": "P-3m1", "property": "Bader charges", "method": {"name": "r²SCAN, with Bader's analysis of the density", "program": "our DFT code", "known_error": "In our tests on over 100 crystals, our DFT code's and VASP's mean charges of an element differed by 0.01 e in the median, and by about 0.3 e at most, in perchlorates, where our DFT code's match a calculation with all the electrons."}, "notes": ["A Bader charge is not an oxidation state: in a salt it's usually smaller, and in an alloy it also counts how the atoms share the space.", "Our own script averages the atoms' charges, and gives any maximum of the density on a bond between two like atoms of a non-metal or metalloid to those atoms.", "Electrons between the atoms, as in an electride, count as an atom's unless the density has a maximum there."], "values": {"mean_charges_e": {"Y": 1.65, "Al": 1.73, "Ge": -2.55}, "mean_basin_volumes_Å3": {"Y": 16.6, "Al": 9.1, "Ge": 34.3}}, "structure": {"cell": {"a": 4.228, "c": 6.673}, "sites": [["Y", "1a", 0, 0, 0], ["Al", "2d", "1/3", "2/3", 0.3571], ["Ge", "2d", "1/3", "2/3", 0.7397]], "relaxed_in": "r²SCAN", "starting_structure": "a measured one from the Crystallography Open Database"}, "ground_state": {"method": "r²SCAN", "program": "our DFT code", "energy_above_hull_meV_per_atom": 0, "magnetic_order": "none"}, "run_times": {"this_property": ["Our DFT code, r²SCAN single point with Bader charges (5 atoms, 972 k-points): 6 s on 4 vCPUs (AMD EPYC)."]}}